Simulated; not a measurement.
{"formula": "Ba2GeTe5", "space_group": "Cm", "property": "lattice thermal conductivity", "of": {"temperature_K": 600}, "method": {"name": "the phonons' Boltzmann equation with three-phonon, four-phonon and isotope scattering, and wave-like tunnelling between branches, on forces from r²SCAN+rVV10", "program": "The DFT code, phono3py 4.13 and FourPhonon 1.3, with our own scripts for the force constants", "known_error": "In our tests near 300 K, some in PBEsol, crystals that were too anharmonic for this method or had imaginary modes came out at 0.3 to 4 times the measured value."}, "notes": ["The crystal is taken as perfectly ordered, and any mixing of its elements on one kind of site, as in a solid solution, would usually lower the conductivity, and greatly if their masses differ widely.", "An element's sites are numbered in the order in which the structure lists them.", "Wavevectors q are in the reciprocal axes of the conventional cell.", "The values leave out spin–orbit coupling."], "caution": "Some of these results are doubtful; see the notes after them.", "values": {"conductivity_W_per_m_K": null}, "structure": {"cell": {"a": 8.946, "b": 11.41, "c": 7.585, "beta": 128.61}, "sites": [["Ba", "4b", 0, 0.2466, 0], ["Ge", "2a", 0.1248, 0, 0.6368], ["Te", "2a", 0.3028, 0, 0.0665], ["Te", "2a", 0.3904, 0, 0.5703], ["Te", "2a", 0.7367, 0, -0.0049], ["Te", "4b", 0.4813, 0.2909, 0.5161]], "relaxed_in": "r²SCAN+rVV10", "starting_structure": "a calculated one from the Alexandria database"}, "ground_state": {"method": "r²SCAN+rVV10", "program": "dft", "energy_above_hull_meV_per_atom": 90, "magnetic_order": "none"}, "notes_on_the_results": {"notes": ["The conductivity isn't settled, since in displacements as large as thermal motion's at 600 K the cubic forces are 33.4% of the harmonic ones, and we trust force constants of the lattice at rest only up to 30%. The fitted force constants give no imaginary phonon.", "Its phonons' widths are on average 16.4% of their frequencies, counting none as over 100%, where we trust this perturbation theory only up to 8%. Without four-phonon scattering, whose calculated rates are unsure once they are so high, the mean width would be 10.8%. The solution itself came to 0.26 W/(m K), as a mean over directions. That and the figures below may be far off, and count as no values. In our tests, crystals that were too anharmonic mostly came out at 0.4 to 0.9 times their measured conductivities, but CuI at 4 times. The force constants were fitted to the forces in 178 randomly displaced supercells, with Born charges found by perturbation theory with r²SCAN.", "By direction, the solution came to 0.22 W/(m K) along a, 0.33 along b and 0.23 along c.", "The heat capacity is 1.09 MJ/(m³ K). In displacements as large as classical thermal motion's, the cubic forces are 33% of the harmonic ones. The strongest bonds set that figure, which says little of a loosely held atom. Over all the modes, most of which carry little heat, the phonons' widths are on average 16.4% of their frequencies, and would be 10.8% without four-phonon scattering. Four-phonon collisions make 27% of the scattering of those that carry the heat.", "Half of the heat is carried by phonons below 21 cm⁻¹, and nine tenths below 65, in a spectrum that reaches 244 and whose widest gap runs from 134 to 174. Half is carried by free paths of over 2.3 nm, in modes that hold 1.0% of the heat capacity. Half is carried by phonons that are faster than 1.4 km/s, and half by those that live longer than 1.5 ps. These medians follow whichever modes still carry the heat, so more scattering can raise them.", "By frequency, in steps of 10 cm⁻¹ from zero, the shares of the heat are 11, 37, 17, 8, 8, 8, 5 and 3%, with 5% above 80. By branch, counted from the lowest at each wavevector, the first 6 carry 18, 27, 24, 3, 3 and 4%, and the other 18 together 21%.", "These are the 8 modes with the largest shares of the heat on this mesh of 1,386 wavevectors, each with its number of equivalent wavevectors, its frequency, speed and lifetime, and their joint share: branch 3 at q = (1/9, 0, −2/99), ×2, 12 cm⁻¹, 2.7 km/s, 15 ps, 3.7%; branch 3 at q = (0, 1/7, 0), ×2, 14 cm⁻¹, 3.3 km/s, 8.3 ps, 2.9%; branch 1 at q = (1/9, 0, −2/99), ×2, 5 cm⁻¹, 2.9 km/s, 8.9 ps, 2.5%; branch 2 at q = (1/9, 1/7, −2/99), ×4, 10 cm⁻¹, 1.6 km/s, 13 ps, 2.0%; branch 3 at q = (1/9, 1/7, −1/9), ×4, 18 cm⁻¹, 2.8 km/s, 4.2 ps, 1.9%; branch 2 at q = (1/9, 1/7, −1/9), ×4, 11 cm⁻¹, 2.1 km/s, 6.5 ps, 1.7%; branch 2 at q = (1/9, 0, −1/9), ×2, 9 cm⁻¹, 1.6 km/s, 18 ps, 1.6%; branch 3 at q = (1/9, 0, −1/9), ×2, 12 cm⁻¹, 2.4 km/s, 8.2 ps, 1.6%. The modes nearest Γ also stand for the longer waves that the mesh misses, so their shares, and those of the lowest frequencies, depend on the mesh. The four-phonon rates are sampled at random, so the lifetime and share of a mode that is scattered mostly that way can be far off.", "It would be 19% higher without four-phonon scattering, the same with one isotope of each element, and the same by relaxation times, which treat every collision as resisting the flow. Tunnelling between modes gives 59% of it, or 0.15 W/(m K), which is left out of the shares of the heat above. Our own correction for the longest sound waves, which phono3py's mesh samples poorly, gives 5% of the conductivity. In grains of 100 nm, whose walls scatter every phonon, it is 0.25 W/(m K), or 96% as much. That includes 0.15 W/(m K) of tunnelling, which was calculated again with the walls' scattering added to the modes' widths. Of the heat in those grains, tunnelling aside, half is carried below 24 cm⁻¹ and nine tenths below 67, and the lowest three branches carry 67%. With tunnelling, the conductivity within such a grain is 0.22 W/(m K) along a, 0.33 along b and 0.22 along c. Tunnelling isn't calculated again for the mean values without four-phonon scattering and with one isotope of each element, but is held at 0.15 W/(m K).", "By the fitted force constants, the lowest optical mode at Γ is 31 cm⁻¹, with 51% of its kinetic energy on Ba and 46% on Te (17% on Te2 and 17% on Te4); and the lowest mode of the waves that double the cell, at q = (0, 0, 1/2), is 8 cm⁻¹, moving the atoms mostly along a, with 68% of its kinetic energy on Te (28% on Te4 and 18% on Te2) and 24% on Ba. Under 40 cm⁻¹ the fit can be off by tens of cm⁻¹, and can hide a weak instability. A mode can be low because its atoms are heavy, so these shares needn't show which atom is held most loosely.", "At 600 K its phonons are strongly damped. Heat then also shifts their frequencies, which is left out, and can change the value by a third or more.", "In its harmonic spectrum, by frozen waves, a mode at Γ or on the zone's boundary is too soft, beside the calculation's noise, to be sure of its frequency or that it's real.", "The remaining notes are on the crystal's structure and ground state.", "The crystal lies 90 meV per atom above another structure of this formula, one built by analogy with a form of Ba₂SnTe₅, in space group Pnma.", "In r²SCAN+rVV10, a gap as narrow as this crystal's is often half the real one, or less."]}, "run_times": {"this_property": ["Drawing of randomly displaced supercells: 1 s on 4 vCPUs (Intel Xeon).", "r²SCAN+rVV10 single point, 182 runs: from 8 s (24 atoms, 16 k-points) to 80 s (40 atoms, 16 k-points) on 16 vCPUs, summing to 73 min.", "r²SCAN DFPT permittivity and Born charges with their ground state (8 atoms, 5×5×5 k-mesh, further k-points of its own for the field's response): 2.1 min on 16 vCPUs (Intel Xeon).", "phono3py and FourPhonon, phonon Boltzmann transport with three-phonon scattering and randomly sampled four-phonon processes, after a fit of force constants to given forces (8 atoms, 1,386 three-phonon q-points): 7.2 min on 16 vCPUs (Intel Xeon).", "Together these used 22 vCPU-hours."]}}